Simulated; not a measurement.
{"formula": "Ca3MgSi2O8", "space_group": "C2/c", "property": "Bader charges", "method": {"name": "r²SCAN, with Bader's analysis of the density", "program": "our DFT code", "known_error": "In our tests on over 100 crystals, our DFT code's and VASP's mean charges of an element differed by 0.01 e in the median, and by about 0.3 e at most, in perchlorates, where our DFT code's match a calculation with all the electrons."}, "notes": ["A Bader charge is not an oxidation state: in a salt it's usually smaller, and in an alloy it also counts how the atoms share the space.", "Our own script averages the atoms' charges, and gives any maximum of the density on a bond between two like atoms of a non-metal or metalloid to those atoms.", "The remaining notes are on the crystal's structure and ground state.", "The gap in r²SCAN is typically 20 to 30% too narrow, by our tests."], "values": {"mean_charges_e": {"Ca": 1.62, "Mg": 1.77, "Si": 3.3, "O": -1.65}, "mean_basin_volumes_Å3": {"Ca": 11.9, "Mg": 4.5, "Si": 2.7, "O": 14.8}}, "structure": {"cell": {"a": 9.394, "b": 5.273, "c": 13.258, "beta": 91.85}, "sites": [["Ca", "4e", 0, 0.0783, 0.25], ["Ca", "8f", 0.1753, 0.4829, 0.5873], ["Mg", "4a", 0, 0, 0], ["Si", "8f", 0.1519, 0.4791, 0.8626], ["O", "8f", 0.0548, 0.3177, 0.4246], ["O", "8f", 0.0788, 0.2013, 0.8758], ["O", "8f", 0.1646, 0.4145, 0.2499], ["O", "8f", 0.1949, 0.02, 0.0747]], "relaxed_in": "r²SCAN", "starting_structure": "a calculated one from the Open Quantum Materials Database"}, "ground_state": {"method": "r²SCAN", "program": "our DFT code", "energy_above_hull_meV_per_atom": 18, "magnetic_order": "none"}, "run_times": {"this_property": ["Our DFT code, r²SCAN single point with Bader charges (28 atoms, 120 k-points): 17 s on 16 vCPUs (AMD EPYC)."]}}